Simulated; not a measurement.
{"formula": "CaAuSb", "space_group": "P6_3/mmc", "property": "Seebeck coefficient against doping and temperature", "of": {"carriers": "holes"}, "method": {"name": "Boltzmann equation at a constant relaxation time, on HSE06's bands with spin–orbit coupling, as our own script fitted them to its levels and r²SCAN's", "program": "The DFT code and BoltzTraP2 26.3.1", "known_error": "In our tests on five undoped semimetals at 300 K, it had the wrong sign in two, and missed the measured coefficients by 8 to 79 μV/K, while it gave another, Fe₂VAl, a false gap of about 1 eV. In later tests with the DFT code on ScAs and WSi₂, whose bands overlap by over 1 eV, it had the right signs, and missed their small coefficients by up to 7 μV/K. Our only test on a doped crystal whose bands overlap by over 0.1 eV in r²SCAN was Cu₃SbSe₄, which is really a semiconductor, and there it missed measured coefficients by up to 370 μV/K."}, "notes": ["BoltzTraP2 interpolated the bands from 293 k-points that symmetry leaves distinct, and misses further points near the edges by about 15 meV.", "Each mass is that of one parabolic band with as many holes and the same conductivity or Seebeck coefficient. Those are of the holes alone, and count the undoped crystal's own among them.", "The values without an axis are for grains of all orientations side by side.", "While one sign of carrier conducts, the coefficient depends on how the relaxation time changes with energy, and not on its length. The second set of values has scattering in proportion to the density of states, which in doped crystals missed measurements by more, nearly always falling short, and sometimes had the wrong sign. Among undoped semimetals it had the measured sign in CoSi, NbP, NbAs, TaAs and ScAs, but on r²SCAN's bands not in Fe₂VAl.", "Doping only moves the Fermi level in the static crystal's bands, which is crude at 10²¹ per cm³. Phonon drag and polarons are left out, and whether the crystal can be so doped or so heated isn't calculated.", "The remaining notes are on the crystal's structure and ground state.", "A real form can lie above another if it is made at high pressure or temperature. DFT can also misrank two forms, as r²SCAN puts rutile above anatase, and hcp Co above bcc."], "caution": "Some of these results are doubtful; see the notes after them.", "values": {"seebeck_coefficient_microvolt_per_K": null}, "structure": {"cell": {"a": 4.651, "c": 8.211}, "sites": [["Ca", "2a", 0, 0, 0], ["Au", "2c", "1/3", "2/3", 0.25], ["Sb", "2d", "1/3", "2/3", 0.75]], "relaxed_in": "r²SCAN", "starting_structure": "a measured one from the Crystallography Open Database"}, "ground_state": {"method": "r²SCAN", "program": "dft", "energy_above_hull_meV_per_atom": 6, "magnetic_order": "none"}, "notes_on_the_results": {"notes": ["The fit to HSE06's levels misses by more than our check allows. The interpolation misses further points near the edges by about 15 meV, which is more than our check allows. So the figures are only a guide, and aren't counted as this crystal's values.", "The bands are r²SCAN's, corrected by a fit to HSE06's own levels at 76 k-points. Near the edges the fit misses a point that is left out of it by about 56 meV, on average.", "The bands have an overlap of 0.10 eV, against an overlap of 0.24 eV in r²SCAN with spin–orbit coupling. A narrow gap or an overlap can change much with the method, and these results with it. HSE06 was made self-consistent on a thin k-mesh, which can widen a narrow gap by about 0.05 eV.", "Within 0.3 eV of their top, the valence bands have maxima at a point near k = (0.03, 0.02, 0) (6 valleys), at Γ (one valley, 0.06 eV lower) and at A (one valley, shared by 2 bands, 0.28 eV lower). Here k is in the reciprocal axes of the conventional cell. Near the valence band's top the fit misses one of HSE06's own levels by 204 meV, so a valley there may be only the fit's, and the holes' masses and coefficients may be well off. Near the conduction band's bottom the fit misses one of HSE06's own levels by 92 meV. Valleys with a barrier of under 15 meV between them count as one.", "If the real crystal has a gap, even HSE06 may leave it too narrow or closed, since the structure was relaxed without one, which can move the bonds that set it.", "The undoped crystal's own electrons and holes change the coefficient by 10 μV/K or more up to 10¹⁹ per cm³ at 300 K, up to 10²⁰ at 600 K and up to 10²⁰ at 900 K, and the second set's often at heavier doping and lower temperature too. Those values, of which some even have their sign reversed, hang on the overlap, and on giving electrons and holes the same relaxation time.", "The undoped values hang on the overlap, and the coefficient above all on the assumption that electrons and holes have the same relaxation time. At 300, 600 and 900 K the two sets disagree even in its sign, so the bands alone don't settle it.", "A null Seebeck coefficient at one doping is where the Fermi level would lie over 0.5 eV beyond the overlap, which wasn't calculated.", "The highest power factor is sought among the dopings of 10¹⁷ to 10²¹ per cm³ that give the coefficient the carriers' own sign, and leave the Fermi level within 0.5 eV of the overlap. At 300, 600 and 900 K its coefficient is under 100 μV/K in size, so the carriers' own conduction of heat would leave a poor thermoelectric.", "The remaining notes are on the crystal's structure and ground state.", "Its volume ends 7% larger than in the measured structure from which it began, which is beyond the usual error.", "The crystal lies 6 meV per atom above another structure of this formula, one from OQMD in space group P6_3mc."]}, "run_times": {"this_property": ["r²SCAN+SOC single point with band energies, 8 runs (6 atoms, 405 k-points): from 9 s (bands at 1 k-point) to 27 s (bands at 113 k-points) on 16 vCPUs (AMD EPYC), summing to 2.1 min.", "Gaussian-process model of a hybrid's correction to the bands, 5 runs: 1 to 2 s each on 4 vCPUs (Intel Xeon), summing to 8 s.", "HSE06+SOC single point with band energies, 4 runs (6 atoms, 32 k-points, light settings): from 2.9 min (bands at 16 k-points) to 6.5 min (bands at 20 k-points) on 16 vCPUs (AMD EPYC), summing to 21 min.", "BoltzTraP2, band interpolation and Boltzmann transport (6 atoms, 6 bands, 293 irreducible k-points): 21 s on 4 vCPUs (Intel Xeon).", "BoltzTraP2, band interpolation and search for valleys (6 atoms, 6 bands, 293 irreducible k-points): 17 s on 4 vCPUs (Intel Xeon).", "Together these used 6.2 vCPU-hours."]}}